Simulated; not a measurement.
{"property": "core-level binding energies and their shifts (XPS)", "surface": "bare GaN(10-10)", "species": "MoO2Cl2 (dichlorodioxomolybdenum), after a reaction on the surface. It is split into ClMoO2 (bonded to the surface's Ga and N) and Cl (bonded to the surface's Ga). Within the adsorbate 1 Mo–Cl bond opened.", "structure_from": "r²SCAN+rVV10 in our DFT code relaxed it, after a search with a learned potential. That search was for the whole adsorbate and met this product on the way, so other products may lie lower, and the barrier to it wasn't calculated. In that functional it lies at -3.60 eV from the clean slab and the free adsorbate.", "series": ["Core levels of the products of the adsorption of compounds of Mo on bare GaN(10-10), changing the ligands", "Core levels of the products of the adsorption of MoO2Cl2 on the bare nonpolar faces of hexagonal semiconductors, changing the compound", "Core levels of the products of the adsorption of MoO2Cl2 on GaN(10-10), changing how the surface is ended"], "slab": "The slab was cut from the bulk crystal, with 4 bilayers and a bare, relaxed back. The lowest 2 are held. Here its cell has 48 Ga, 48 N, Mo, 2 O and 2 Cl in all, on 0.99 nm², which makes 1.01 of the added species per nm².", "definition": "A binding energy is the energy that takes one electron out of that atom's core shell, with the other electrons relaxed and the nuclei held, as in the main line of an X-ray photoelectron spectrum (XPS). It counts from the clean face's vacuum level, with the substrate's own lines held where they are on the clean face, as spectra are aligned in practice. A measured spectrum counts from the sample's Fermi level, and so lies several eV lower, so it's the distances between the lines here, the substrate's included, that compare with one. A shift is this line less the other, so that a positive one is a higher binding energy. Its initial-state part is the change in the depth of the shell's Kohn–Sham level without a hole, and its final-state part is the rest, which is negative where the hole is better screened. Satellites, multiplets and vibrations are left out.", "method": "Plane-wave PAW DFT in VASP 6.6.1, in r²SCAN, HSE06 and PBEsol, all on that one structure, with a cutoff of 450 eV, real-space projectors, Gaussian smearing of 0.05 eV, the Γ point, and the Coulomb kernel cut off across the vacuum. The PAW files are Ga_d, N_GW, Mo_sv, O and Cl_GW. Each energy is the difference of two self-consistent total energies, with and without the hole (ΔSCF). The hole is spherical and has no spin, and the rest of the core is frozen. The runs have no spin. The electron leaves the slab. Our own classical correction turns the thin slab, with a hole in every cell, into a thick solid with one hole. It treats the hole as a charge in a layered dielectric (after Komsa and Pasquarello, Phys. Rev. Lett. 110, 095505, 2013), whose permittivity is the slab's own answer to a field in r²SCAN. With a hole the bands' fillings are held, with few or no empty bands, so VASP's warnings of too few bands and of their order are expected. The energy is minimised until a step gains under 3 meV, or for at most 16 steps (twice, if those still gain over 30), in PBEsol from the ground state's orbitals, and then in each other functional from the last one's. That aims at the state which grows out of the ground state, though where the hole pulls an empty level down, electrons can drift into it. Charges are Bader's, from critic2, and count the hole's own. They're only a rough guide to a shift, since a hole makes its atom's basin swell, and the border between two atoms of one element moves easily. So a species' gain of Bader electrons overstates what the hole draws from the slab, most of all where its atom is bonded to the surface. A bond here is a distance within about 0.4 Å of the sum of two covalent radii.", "scale": "", "known_errors": "Our lab check was on OH, water and small molecules on oxides, half of them on TiO₂. r²SCAN missed 14 measured shifts between two lines of one element in one sample by 0.30 eV on average, or 11% of their mean size (HSE06 by 0.31 eV and PBEsol by 0.29 eV), and by 1.1 at most, and had the right sign in 14 of the 14 of 0.2 eV or more. It missed 4 distances between lines of unlike elements by 0.34 eV on average, or 0.16% (HSE06 by 0.26 eV and PBEsol by 0.53 eV), and by 0.5 at most. That met our own marks. It had no case like this one, with such a species on this sort of substrate, so these values' errors may be larger. A transition metal's own line in a compound is less sure: r²SCAN missed 6 measured shifts of Ti, Cr, Fe and Co between gases by 0.45 eV on average, or 18% (HSE06 by 0.30 eV). The scale of Mo and Ga is set in a metallic crystal, and carries over to other materials less well. On such scales r²SCAN's binding energies of gases were off from measurements by -0.1 to +0.1 eV for Sn, -1.2 to -0.3 eV for Ti, -1.1 to -0.3 eV for Cr, +0.3 to +0.4 eV for Fe and +0.2 to +0.9 eV for Co (at most 0.3%), and no other element was tested. A distance between such a line and another element's has that error too, and shifts between like compounds should be surer. On the molecules by which we chose the PAW files, r²SCAN's shifts differed on average from those of all-electron PySCF, whose whole core relaxes, by 0.17 eV for Mo (3%; 4 molecules; 0.04 eV in the final-state part alone), 0.09 eV for Cl (3%; 7 molecules; 0.03 eV in the final-state part alone), 0.03 eV for O (2%; 8 molecules; 0.05 eV in the final-state part alone), 0.04 eV for Ga (2%; 4 molecules; 0.29 eV in the final-state part alone) and 0.04 eV for N (1%; 8 molecules; 0.02 eV in the final-state part alone). In tests on a few insulators and semiconductors, a line moved by 0.03 eV on average and 0.16 at most with the holes twice as far apart, at the same coverage (21 holes, in PBEsol); by 0.03 eV on average and 0.10 at most with a thicker slab (9 holes, in PBEsol); by 0.01 eV on average and 0.08 at most with a finer k-mesh (15 holes, in PBEsol); by 0.03 eV on average and 0.13 at most with a cutoff of 600 eV and exact projectors (9 holes, in r²SCAN). Between our thin slabs of one compound, the distance of the substrate's own lines from each other varies by up to about 0.4 eV (0.7 in SrTiO₃). No shift of a surface species from a free molecule was checked against measurements, and such a one also has the error of the face's vacuum level. The lines are for this coverage, and include the field of the species in the other cells. In three PBEsol tests outside metals, a quarter of the coverage moved a line by 0.14 to 0.37 eV, or 14 to 27% of the species' change to the vacuum level. A line also depends on its structure: bonds 0.02 Å shorter moved one molecule's Hf 4f by 0.22 eV.", "substrate": {"about": "Its own lines are of a hole on one atom near the clean slab's middle, which is only 5 Å under its outermost atoms, moved by their initial-state shifts to the mean of that element's atoms there.", "binding_energy_eV": {"Ga 2p3/2": {"r²SCAN": 1121.56, "HSE06": 1121.52, "PBEsol": 1121.49}, "N 1s": {"r²SCAN": 401.79, "HSE06": 401.79, "PBEsol": 402.08}}, "electronic_permittivity_in_the_slab's_middle_in_r²SCAN": 5.9, "change_of_the_vacuum_level_from_the_clean_face's_in_r²SCAN_eV": 0.59}, "lines": [{"line": "Mo 3d5/2", "atom": "Mo1", "which_is": "Mo in Cl2MoO2, bonded to 2 O and 2 Cl, and to N of the surface", "atoms_like_it_with_itself": 1, "bond_lengths_ang": {"O": [1.67, 1.76], "Cl": [2.26, 2.89], "surface N": [1.95]}, "height_over_the_clean_face's_outermost_heavy_atom_ang": 1.9, "doubt": "Its energy was slow to settle, probably as electrons drifted into a level that the hole pulls down. So every functional's value may include some or all of that transfer, and a measured line may be split, or lie higher. The functionals differ by over 1 eV, which is far more than usual.", "binding_energy_eV": {"r²SCAN": 236.71, "HSE06": 237.54, "PBEsol": 236.34}, "shifts": [{"from": "free MoO2Cl2's Mo bonded to 2 O and 2 Cl", "eV": {"r²SCAN": -2.9, "HSE06": -2.73, "PBEsol": -2.81}, "initial-state_part_in_r²SCAN_eV": -0.29, "final-state_part_in_r²SCAN_eV": -2.61}], "in_r²SCAN": {"bader_charge_without_and_with_the_hole_e": [2.46, 2.09], "species'_gain_of_bader_electrons_with_the_hole": 0.72, "correction_for_the_hole's_images_already_included_eV": 3.24}}, {"line": "Cl 2p3/2", "atom": "Cl2", "which_is": "Cl in Cl2MoO2, bonded to Mo, and to Ga of the surface", "atoms_like_it_with_itself": 1, "bond_lengths_ang": {"Mo": [2.89], "surface Ga": [2.21]}, "height_over_the_clean_face's_outermost_heavy_atom_ang": 2.2, "binding_energy_eV": {"r²SCAN": 203.9, "HSE06": 203.9, "PBEsol": 203.93}, "shifts": [{"from": "free MoO2Cl2's Cl bonded to Mo", "eV": {"r²SCAN": -2.64, "HSE06": -2.69, "PBEsol": -2.63}, "initial-state_part_in_r²SCAN_eV": -1.2, "final-state_part_in_r²SCAN_eV": -1.44}], "in_r²SCAN": {"bader_charge_without_and_with_the_hole_e": [-0.61, 0.07], "species'_gain_of_bader_electrons_with_the_hole": 0.26, "correction_for_the_hole's_images_already_included_eV": 3.45}}, {"line": "O 1s", "atom": "O3", "which_is": "O in Cl2MoO2, bonded to Mo, and to Ga of the surface", "atoms_like_it_with_itself": 1, "bond_lengths_ang": {"Mo": [1.76], "surface Ga": [1.95]}, "height_over_the_clean_face's_outermost_heavy_atom_ang": 1.6, "doubt": "Its energy was slow to settle, probably as electrons drifted into a level that the hole pulls down. So every functional's value may include some or all of that transfer, and a measured line may be split, or lie higher. ", "binding_energy_eV": {"r²SCAN": 536.17, "HSE06": 536.2, "PBEsol": 536.26}, "shifts": [{"from": "free MoO2Cl2's O bonded to Mo", "eV": {"r²SCAN": -2.23, "HSE06": -2.24, "PBEsol": -2.2}, "initial-state_part_in_r²SCAN_eV": -0.48, "final-state_part_in_r²SCAN_eV": -1.75}], "in_r²SCAN": {"bader_charge_without_and_with_the_hole_e": [-1.0, -0.66], "species'_gain_of_bader_electrons_with_the_hole": 0.39, "correction_for_the_hole's_images_already_included_eV": 3.4}}, {"line": "Cl 2p3/2", "atom": "Cl4", "which_is": "Cl in Cl2MoO2, bonded to Mo", "atoms_like_it_with_itself": 1, "bond_lengths_ang": {"Mo": [2.26]}, "height_over_the_clean_face's_outermost_heavy_atom_ang": 3.4, "doubt": "Its energy was slow to settle, probably as electrons drifted into a level that the hole pulls down. So every functional's value may include some or all of that transfer, and a measured line may be split, or lie higher. ", "binding_energy_eV": {"r²SCAN": 204.1, "HSE06": 204.19, "PBEsol": 204.12}, "shifts": [{"from": "free MoO2Cl2's Cl bonded to Mo", "eV": {"r²SCAN": -2.45, "HSE06": -2.4, "PBEsol": -2.45}, "initial-state_part_in_r²SCAN_eV": -0.81, "final-state_part_in_r²SCAN_eV": -1.64}], "in_r²SCAN": {"bader_charge_without_and_with_the_hole_e": [-0.47, 0.12], "species'_gain_of_bader_electrons_with_the_hole": 0.35, "correction_for_the_hole's_images_already_included_eV": 3.64}}, {"line": "O 1s", "atom": "O5", "which_is": "O in Cl2MoO2, bonded to Mo", "atoms_like_it_with_itself": 1, "bond_lengths_ang": {"Mo": [1.67]}, "height_over_the_clean_face's_outermost_heavy_atom_ang": 2.7, "doubt": "Its energy was slow to settle, probably as electrons drifted into a level that the hole pulls down. So every functional's value may include some or all of that transfer, and a measured line may be split, or lie higher. ", "binding_energy_eV": {"r²SCAN": 536.04, "HSE06": 536.16, "PBEsol": 536.12}, "shifts": [{"from": "free MoO2Cl2's O bonded to Mo", "eV": {"r²SCAN": -2.35, "HSE06": -2.28, "PBEsol": -2.35}, "initial-state_part_in_r²SCAN_eV": -0.44, "final-state_part_in_r²SCAN_eV": -1.91}], "in_r²SCAN": {"bader_charge_without_and_with_the_hole_e": [-0.73, -0.5], "species'_gain_of_bader_electrons_with_the_hole": 0.45, "correction_for_the_hole's_images_already_included_eV": 3.43}}, {"line": "Ga 2p3/2", "atom": "Ga6", "which_is": "surface Ga bonded to 3 N, and to O of the species", "atoms_like_it_with_itself": 1, "bond_lengths_ang": {"N": [1.83, 1.95, 1.95], "species O": [1.95]}, "height_over_the_clean_face's_outermost_heavy_atom_ang": -0.1, "binding_energy_eV": {"r²SCAN": 1121.81, "HSE06": 1121.8, "PBEsol": 1121.72}, "shifts": [{"from": "the substrate's own line", "eV": {"r²SCAN": 0.25, "HSE06": 0.29, "PBEsol": 0.23}, "initial-state_part_in_r²SCAN_eV": 0.06, "final-state_part_in_r²SCAN_eV": 0.19}], "in_r²SCAN": {"bader_charge_without_and_with_the_hole_e": [1.67, 2.0], "correction_for_the_hole's_images_already_included_eV": 3.18}}, {"line": "N 1s", "atom": "N7", "which_is": "surface N bonded to 3 Ga, and to Mo of the species", "atoms_like_it_with_itself": 1, "bond_lengths_ang": {"Ga": [1.99, 2.02, 2.02], "species Mo": [1.95]}, "height_over_the_clean_face's_outermost_heavy_atom_ang": 0.1, "binding_energy_eV": {"r²SCAN": 402.46, "HSE06": 402.57, "PBEsol": 402.67}, "shifts": [{"from": "the substrate's own line", "eV": {"r²SCAN": 0.67, "HSE06": 0.78, "PBEsol": 0.59}, "initial-state_part_in_r²SCAN_eV": 0.69, "final-state_part_in_r²SCAN_eV": -0.02}], "in_r²SCAN": {"bader_charge_without_and_with_the_hole_e": [-1.51, -1.3], "correction_for_the_hole's_images_already_included_eV": 3.29}}, {"line": "Ga 2p3/2", "atom": "Ga8", "which_is": "surface Ga bonded to 3 N, and to Cl of the species", "atoms_like_it_with_itself": 1, "bond_lengths_ang": {"N": [1.9, 1.91, 1.99], "species Cl": [2.21]}, "height_over_the_clean_face's_outermost_heavy_atom_ang": 0.0, "binding_energy_eV": {"r²SCAN": 1122.5, "HSE06": 1122.52, "PBEsol": 1122.35}, "shifts": [{"from": "the substrate's own line", "eV": {"r²SCAN": 0.93, "HSE06": 1.0, "PBEsol": 0.86}, "initial-state_part_in_r²SCAN_eV": 0.77, "final-state_part_in_r²SCAN_eV": 0.16}], "in_r²SCAN": {"bader_charge_without_and_with_the_hole_e": [1.63, 1.94], "correction_for_the_hole's_images_already_included_eV": 3.24}}], "agreement_of_the_functionals": {"shifts_whose_sign_they_agree_on": 8, "shifts_whose_sign_they_disagree_on": 0, "their_mean_span": "0.10 eV, or 5% of the shifts' mean size"}, "clean_face's_top_atoms'_binding_energies_in_r²SCAN_eV": ["N bonded to 3 Ga, 0.0 Å deep: 400.98", "Ga bonded to 3 N, 0.3 Å deep: 1122.21", "Ga bonded to 4 N, 0.8 Å deep: 1121.22", "N bonded to 4 Ga, 0.9 Å deep: 402.21"], "structure": {"about": "In Å, with z along the outward normal. The atoms with lines are numbered, and the rest of the species and the slab's nearest atoms follow.", "cell_ang": [[10.845, 0.0, 0.0], [-4.937, 9.095, 0.0], [0.0, 0.0, 23.0]], "atoms": ["Mo1 0.00 0.00 0.00", "Cl2 1.50 -2.45 0.25", "O3 -0.82 1.53 -0.33", "Cl4 1.62 0.66 1.43", "O5 -1.16 -0.95 0.73", "Ga6 -1.34 2.41 -1.99", "N7 0.26 -0.54 -1.85", "Ga8 1.21 -2.29 -1.94", "N -2.21 4.01 -1.96", "N 0.11 -3.57 -2.81", "N 2.88 -2.06 -2.84", "N -2.35 0.97 -2.83", "N 0.42 2.47 -2.84", "Ga -1.50 -0.76 -2.81", "Ga 1.39 0.82 -2.83", "Ga -3.90 3.79 -2.73", "Ga -1.12 5.30 -2.74", "Ga -2.68 1.57 -4.69", "Ga 0.09 3.08 -4.70", "N 3.03 0.96 -1.93", "Ga -0.20 -3.00 -4.69", "Ga 1.43 3.94 -2.19", "Ga 2.57 -1.50 -4.70", "Ga 3.90 -0.62 -2.18", "Ga -4.14 0.92 -2.18", "N -2.53 -2.06 -1.95", "Ga -1.67 -3.64 -2.18", "N -1.12 -1.29 -4.66", "N 1.63 0.21 -4.67"]}, "run_times": ["the ground state of a slab in VASP, in PBEsol and then r²SCAN and then HSE06, with its answer to a field (101 atoms): 1,579 s on 16 vCPUs (AMD EPYC).", "a core hole of a slab in VASP, in PBEsol and then r²SCAN and then HSE06, 8 runs (101 atoms): 1,069 to 1,770 s each on 16 vCPUs (AMD EPYC, Intel Xeon)."]}